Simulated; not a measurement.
{"material": "amorphous Sb₁₈Te₄₈.₄Se₃₃.₆", "family": "chalcogenide glasses", "design": {"Ge": 0, "As": 0, "Sb": 18, "Si": 0, "Ga": 0, "chalcogens": {"Te": 59, "Se": 41}}, "nominal_atomic_percent": {"Sb": 18, "Te": 48.38, "Se": 33.62}, "method": "One small cell of this glass, which a learned potential quenched from the melt. r²SCAN-D3 in the DFT code relaxed the atoms without spin, in a cell whose volume the potential had set, and HSE06 was run on the result. A gap lies between a cell's highest filled and lowest empty levels at Γ. The gap without tail states leaves about four orbitals per hundred atoms out of each band. The formation energy is from the elements' crystals, with no correction. The quench is many orders of magnitude faster than any real melt's, and the glass has no hydrogen or pores, so a deposited film may be denser or lighter. This composition may crystallise or unmix when it is really melted. In tests r²SCAN-D3 lowered the potential's resting cells by 20 to 75 meV/atom, so the potential's structures are approximate. No glass with Sb and without Ge was compared with measurements. In such selenides this potential has given Sb four Se at 2.72 Å, where measured Ge–Ga–Sb–Se glasses have three at 2.58 Å, so this network may be its artefact.", "check_against_measurements": "None of these values has been checked against measurements.", "atoms_in_the_cell": {"Sb": 14, "Se": 26, "Te": 38}, "shows_crystalline_order": false, "formation_energy_ev_per_atom": 0.004, "r2scan_gap_ev": 0.237, "r2scan_gap_without_tail_states_ev": 0.813, "hse06_gap_ev": 0.375, "hse06_gap_without_tail_states_ev": 1.066, "relaxation": {"converged": true, "steps": 33, "energy_change_ev": -3.035, "largest_force_left_ev_per_angstrom": 0.057}, "structure_from_the_learned_potential": {"cubic_cell_side_angstrom": 13.745, "positions_angstrom": {"Sb": [[3.917, 12.727, 1.367], [1.92, 9.309, 5.988], [3.332, 4.618, 3.765], [0.502, 11.356, 2.294], [4.281, 6.787, 0.437], [6.901, 6.044, 8.737], [9.857, 3.963, 8.054], [9.562, 4.232, 13.453], [0.353, 9.143, 13.17], [9.098, 0.508, 0.786], [4.863, 4.14, 11.721], [8.771, 6.201, 5.225], [5.9, 2.488, 1.713], [0.211, 0.917, 0.32]], "Se": [[13.183, 11.244, 11.673], [0.958, 9.487, 8.509], [3.019, 5.249, 6.245], [9.504, 11.616, 6.535], [12.531, 13.402, 2.063], [2.72, 5.254, 12.675], [1.563, 7.556, 1.59], [10.804, 6.474, 0.484], [1.839, 11.842, 13.715], [7.723, 1.649, 12.575], [3.762, 1.47, 0.567], [7.394, 7.918, 10.529], [6.431, 5.812, 12.956], [8.076, 3.88, 6.156], [12.342, 9.708, 1.228], [4.653, 9.19, 13.154], [9.918, 2.752, 1.838], [2.386, 12.975, 3.455], [8.077, 4.142, 10.059], [2.465, 9.28, 2.885], [7.485, 5.75, 2.824], [10.133, 6.529, 7.706], [7.002, 0.238, 2.371], [5.09, 2.779, 4.17], [4.468, 5.42, 9.495], [11.526, 3.295, 11.94]], "Te": [[9.49, 10.459, 13.271], [4.448, 10.694, 9.345], [10.046, 0.423, 7.455], [12.252, 9.824, 7.963], [3.126, 8.969, 11.105], [2.901, 1.538, 6.939], [10.88, 1.301, 4.916], [9.827, 11.98, 4.031], [11.915, 6.652, 10.274], [6.651, 0.08, 7.176], [0.277, 3.318, 8.833], [11.755, 0.776, 12.193], [6.804, 9.631, 6.279], [1.779, 13.52, 10.163], [5.578, 10.839, 3.991], [4.609, 8.252, 7.194], [5.401, 7.03, 3.386], [0.653, 6.02, 9.268], [5.29, 2.231, 8.251], [1.106, 2.639, 3.798], [8.322, 13.682, 10.713], [4.441, 12.937, 11.028], [4.295, 12.998, 5.893], [0.799, 6.72, 5.566], [12.831, 13.686, 8.507], [12.104, 7.89, 4.448], [7.18, 11.601, 12.14], [10.962, 10.333, 10.761], [13.109, 10.775, 5.105], [12.982, 6.308, 12.908], [0.453, 13.346, 6.139], [0.029, 3.54, 1.468], [12.303, 3.614, 5.912], [7.126, 9.826, 1.766], [9.377, 9.253, 3.343], [1.753, 2.374, 11.081], [8.376, 9.689, 9.003], [11.117, 5.226, 3.789]]}}, "structure_relaxed_by_dft": {"cubic_cell_side_angstrom": 13.745, "positions_angstrom": {"Sb": [[3.744, 12.711, 1.474], [2.396, 9.376, 5.937], [3.027, 4.603, 3.689], [0.227, 11.594, 2.403], [4.385, 7.034, 0.538], [6.893, 5.922, 8.663], [9.964, 3.589, 8.095], [9.359, 4.264, 13.011], [0.406, 8.945, 13.349], [8.96, 0.624, 0.767], [4.974, 4.261, 11.823], [8.677, 5.926, 5.031], [5.584, 2.452, 1.397], [0.002, 0.946, 0.191]], "Se": [[13.058, 10.879, 11.641], [1.43, 9.448, 8.629], [3.202, 4.993, 6.235], [8.767, 11.373, 6.33], [12.152, 13.38, 1.842], [2.915, 5.237, 13.108], [1.965, 7.611, 1.817], [10.467, 6.521, 0.25], [1.635, 11.645, 0.2], [7.597, 1.637, 12.509], [3.667, 1.23, 0.136], [7.57, 7.815, 10.305], [6.532, 5.94, 13.087], [8.65, 3.401, 5.821], [12.459, 9.496, 1.422], [5.02, 9.555, 13.396], [9.75, 3.0, 1.506], [2.101, 13.568, 3.257], [7.91, 3.799, 9.763], [3.186, 9.264, 3.117], [7.339, 5.256, 2.858], [10.305, 6.151, 7.815], [6.87, 0.434, 2.357], [4.593, 2.557, 3.775], [4.49, 5.587, 9.66], [11.319, 3.315, 11.43]], "Te": [[9.389, 10.63, 13.619], [4.731, 11.16, 9.352], [10.302, 0.141, 7.571], [12.794, 9.968, 8.029], [3.403, 9.798, 11.338], [3.042, 2.063, 7.025], [11.043, 0.544, 4.993], [9.871, 11.765, 4.056], [11.538, 6.527, 10.285], [6.578, 0.173, 6.6], [0.164, 3.293, 8.921], [11.548, 0.853, 12.094], [6.885, 9.305, 6.184], [1.969, 13.586, 10.741], [5.502, 11.006, 4.071], [4.561, 8.317, 7.513], [5.313, 6.757, 3.394], [0.329, 6.015, 9.31], [5.718, 2.752, 7.016], [0.583, 2.459, 3.807], [8.131, 13.587, 10.748], [4.789, 13.667, 10.583], [3.784, 13.116, 6.622], [1.022, 6.818, 5.662], [13.065, 13.667, 8.713], [12.099, 8.061, 5.367], [7.15, 11.346, 12.089], [10.661, 10.382, 11.142], [13.244, 10.811, 5.416], [12.8, 6.314, 12.984], [0.519, 13.627, 6.272], [13.719, 3.566, 1.368], [12.676, 4.06, 5.602], [7.081, 9.779, 2.097], [9.36, 8.81, 3.409], [1.603, 2.518, 11.27], [8.753, 9.124, 8.446], [11.342, 5.617, 3.74]]}}, "run_times": ["a learned potential's quench at 0.5 K/ps in LAMMPS, 4 melts to a run, 4 runs (399 to 401 atoms): 4,435 to 6,741 s each on 4 vCPUs (AMD EPYC).", "a learned potential's quench of 6 small cells in LAMMPS (80 atoms): 266 s on 4 vCPUs (AMD EPYC).", "r²SCAN-D3 relaxation, 6 runs (77 to 80 atoms): 111 to 941 s each on 16 vCPUs (AMD EPYC, Intel Xeon).", "r²SCAN-D3 single point, 6 runs (77 to 80 atoms): 8 to 38 s each on 16 vCPUs (AMD EPYC, Intel Xeon).", "HSE06 single point, 6 runs (77 to 80 atoms): 30 to 93 s each on 16 vCPUs (AMD EPYC, Intel Xeon)."]}